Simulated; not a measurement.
{"formula": "BaLaI4", "space_group": "C2/c", "property": "plasma frequency and Fermi velocity", "method": {"name": "r²SCAN+rVV10", "program": "The DFT code and BoltzTraP2 26.3.1", "known_error": "In our tests on 28 metals, its plasma frequencies missed the measured ones by 13% in the median and were mostly too high, most of all in the magnets Fe and FeSn, at 1.7 and 2.6 times the measured."}, "caution": "Some of these results are doubtful; see the notes after them.", "structure": {"cell": {"a": 10.37, "b": 15.08, "c": 7.447, "beta": 122.63}, "sites": [["Ba", "4e", 0, 0.1349, 0.25], ["La", "4e", 0, 0.4989, 0.25], ["I", "8f", 0.1168, 0.3241, 0.5892], ["I", "8f", 0.2019, 0.064, 0.7791]], "relaxed_in": "r²SCAN+rVV10", "starting_structure": "a measured one from the Crystallography Open Database"}, "values": {"plasma_frequency_eV": null, "rms_fermi_velocity_1e5_m_per_s": null, "resistivity_times_mean_free_path_1e-16_ohm_m2": null}, "ground_state": {"method": "r²SCAN+rVV10", "program": "dft", "energy_above_hull_meV_per_atom": 0, "magnetic_order": "none"}, "notes_on_the_results": {"notes": ["The sums over the Fermi surface are at 300 K, without spin–orbit coupling. The plasma frequency is Drude's, unscreened. All electrons are taken to have one mean free path λ, which isn't calculated. Correlations that make electrons heavier are left out. The figures below failed a check, so they are only a guide, and aren't given as values.", "The plasma frequency is 2.26 eV along c, 0.31 normal to the bc plane and 0.11 along b, with a root mean square of 1.32. The root-mean-square velocity is 5.37 × 10⁵ m/s. On their own k-mesh, these sums have 0.094 states per eV and atom at the Fermi level.", "The resistivity times λ is 55.8 × 10⁻¹⁶ Ω m² along c, 2000 normal to the bc plane and 17000 along b, with a harmonic mean of 162. A product of over 999 isn't given as a value, since it is only rough, and the k-mesh's noise can make it far too low.", "With under 0.02 states per eV and atom at the Fermi level the sums are unsure, since the k-meshes may miss or misjudge such small pockets of carriers.", "These figures aren't settled: between the two densest k-meshes that were used, the lowest, the middle and the highest plasma frequency differ by 0.02, 0.01 and 0.20 eV, and their root mean square by 9%.", "A plasma frequency under 0.2 eV may be mostly the k-mesh's noise.", "These figures fail our check of the slopes at some points, where the interpolated ones are about 16% too shallow.", "The remaining notes are on the crystal's structure and ground state.", "The ground state's bands, in r²SCAN+rVV10, touch or overlap only slightly, and that functional can close a real gap."]}, "run_times": {"this_property": ["r²SCAN+rVV10 single point with band energies, 24 runs (12 atoms, 90 k-points): from 24 s (bands at 54 k-points) to 4.0 min (bands at 1,784 k-points) on 16 vCPUs (AMD EPYC), summing to 51 min.", "BoltzTraP2, band interpolation and Boltzmann transport, 5 runs (12 atoms, 5 bands): from 3 s (54 irreducible k-points) to 35 s (2,458 irreducible k-points) on 4 vCPUs (AMD EPYC), summing to 50 s.", "BoltzTraP2, band interpolation and Boltzmann transport, 2 runs (12 atoms, 5 bands): 94 s (6,532 irreducible k-points) and 9.4 min (14,273 irreducible k-points) on 32 vCPUs.", "Together these used 20 vCPU-hours."]}}